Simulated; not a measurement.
{"material": "amorphous Ti₀.₅Y₀.₅O₁.₂₇N₀.₃₂ on 4H-SiC", "family": "amorphous insulators on GaN and silicon carbide", "design": {"channel": "4H-SiC", "host": "Y", "guest": "Ti", "share": 0.5, "nitrogen": 0.2}, "what": "one periodic stack of amorphous Ti₀.₅Y₀.₅O₁.₂₇N₀.₃₂ and 4H-SiC(0001), with two interfaces", "formula": "Ti19Y19C120H24N15O56Si120", "method": "Quenched from the melt with the learned potential PET-MAD, and partly relaxed in r²SCAN with the channel's inner planes held. The barriers use this stack's line-up, HSE06 edges for the channel, and dielectric-dependent PBE0 edges for the vibrating glass. The channel is two mirrored halves, whose backs are capped with hydrogen and face each other across a gap.", "check_against_measurements": {"summary": "Barriers for holes were compared with 18 photoemission values from three groups, mostly of simple oxides on GaN. A change of insulator within one group's values was 0.63 eV off, against 1.03 eV for predicting no change, but among the metal oxides alone it was hardly better than predicting no change. Barriers for electrons failed the same check (1.6 eV off, no better than no change), and oxynitrides, the interface's own dipole and the other properties are unchecked.", "properties": {"barrier for holes": {"bar": "missed, with an error in a change of 0.63 eV, where 0.5 was allowed and predicting no change gives 1.03", "least_change_taken_as_resolved": "0.65 eV"}}, "failed": {"barrier for electrons": "an error in a change of 1.63 eV, against a bar of 0.50 and 1.60 for predicting no change"}}, "known_limit": "Against 12 measured cases on GaN and SiC, ten of this method's conduction edges were within about 0.8 eV, as often high as low. MgO's was about 3 eV too low, and that of an oxide of Al and Ti 1.5 eV too high. So a change in the barrier for electrons between insulators was no better than predicting none.", "caveats": ["By our own rule, a cell is partly crystallised if its cations' strongest Bragg peak is over half a perfect crystal's. Glassy ones have 0.15 to 0.4 of it, and some lie between.", "The hybrid's gaps of these glasses can miss those of real films by about 2 eV either way. Silica's is 9.9 eV against a measured 8.9 (Afanas'ev and Stesmans, 2000), and MgO's barriers on GaN are 2.3 eV for holes and 0.1 for electrons, against a measured 1.2 and 2.8 (Supardan and colleagues, 2019)."], "quench_ps": 13.8, "partly_crystallised": false, "strongest_bragg_peak_of_the_cations": 0.443, "barriers_ev": {"electrons": -0.321, "holes": 1.431}, "r2scan_gap_at_one_k_point_ev": 1.585, "largest_force_left_ev_angstrom": 0.758, "structure_from_learned_potential": {"lattice_angstrom": [[9.228, 5.328, 0.0], [-9.228, 5.328, 0.0], [0.0, 0.0, 44.298]], "sites_fractional": [["Si", 0.9989, 0.499, 0.6189], ["Si", 0.1699, 0.8369, 0.6197], ["Si", 0.0011, 0.9998, 0.6179], ["Si", 0.1572, 0.328, 0.6163], ["Si", 0.3316, 0.6624, 0.6202], ["Si", 0.3337, 0.1719, 0.6195], ["Si", 0.5061, 0.5048, 0.6179], ["Si", 0.6669, 0.8327, 0.6185], ["Si", 0.4976, 0.998, 0.6191], ["Si", 0.6674, 0.3367, 0.6193], ["Si", 0.8338, 0.6704, 0.6196], ["Si", 0.8283, 0.1636, 0.6195], ["C", 0.1669, 0.6668, 0.6056], ["C", 0.334, 0.0036, 0.605], ["C", 0.1653, 0.1658, 0.6039], ["C", 0.3316, 0.4965, 0.6052], ["C", 0.4984, 0.8307, 0.6052], ["C", 0.5009, 0.3358, 0.6047], ["C", 0.6692, 0.6696, 0.6037], ["C", 0.8333, 0.0, 0.6047], ["C", 0.6645, 0.1663, 0.6051], ["C", 0.8345, 0.5033, 0.6051], ["C", 0.0018, 0.8341, 0.6049], ["C", 0.9934, 0.3315, 0.6037], ["Si", 0.1667, 0.6669, 0.5624], ["Si", 0.3335, 0.0008, 0.5623], ["Si", 0.1665, 0.1661, 0.5615], ["Si", 0.3332, 0.4996, 0.562], ["Si", 0.4995, 0.8327, 0.5622], ["Si", 0.5001, 0.3335, 0.562], ["Si", 0.6673, 0.6672, 0.5615], ["Si", 0.8332, 0.0001, 0.5619], ["Si", 0.6662, 0.1666, 0.5623], ["Si", 0.8336, 0.5007, 0.5622], ["Si", 0.0003, 0.8332, 0.5621], ["Si", 0.9981, 0.3329, 0.5615], ["C", 0.1667, 0.5, 0.5477], ["C", 0.3333, 0.8333, 0.5477], ["C", 0.1667, 1.0, 0.5477], ["C", 0.3333, 0.3333, 0.5477], ["C", 0.5, 0.6667, 0.5477], ["C", 0.5, 0.1667, 0.5477], ["C", 0.6667, 0.5, 0.5477], ["C", 0.8333, 0.8333, 0.5477], ["C", 0.6667, 1.0, 0.5477], ["C", 0.8333, 0.3333, 0.5477], ["C", 0.0, 0.6667, 0.5477], ["C", 0.0, 0.1667, 0.5477], ["Si", 0.1667, 0.5, 0.5049], ["Si", 0.3333, 0.8333, 0.5049], ["Si", 0.1667, 1.0, 0.5049], ["Si", 0.3333, 0.3333, 0.5049], ["Si", 0.5, 0.6667, 0.5049], ["Si", 0.5, 0.1667, 0.5049], ["Si", 0.6667, 0.5, 0.5049], ["Si", 0.8333, 0.8333, 0.5049], ["Si", 0.6667, 1.0, 0.5049], ["Si", 0.8333, 0.3333, 0.5049], ["Si", 0.0, 0.6667, 0.5049], ["Si", 0.0, 0.1667, 0.5049], ["C", 0.1667, 0.6667, 0.4907], ["C", 0.3333, 0.0, 0.4907], ["C", 0.1667, 0.1667, 0.4907], ["C", 0.3333, 0.5, 0.4907], ["C", 0.5, 0.8333, 0.4907], ["C", 0.5, 0.3333, 0.4907], ["C", 0.6667, 0.6667, 0.4907], ["C", 0.8333, 0.0, 0.4907], ["C", 0.6667, 0.1667, 0.4907], ["C", 0.8333, 0.5, 0.4907], ["C", 0.0, 0.8333, 0.4907], ["C", 0.0, 0.3333, 0.4907], ["Si", 0.1667, 0.6667, 0.4481], ["Si", 0.3333, 0.0, 0.4481], ["Si", 0.1667, 0.1667, 0.4481], ["Si", 0.3333, 0.5, 0.4481], ["Si", 0.5, 0.8333, 0.4481], ["Si", 0.5, 0.3333, 0.4481], ["Si", 0.6667, 0.6667, 0.4481], ["Si", 0.8333, 0.0, 0.4481], ["Si", 0.6667, 0.1667, 0.4481], ["Si", 0.8333, 0.5, 0.4481], ["Si", 0.0, 0.8333, 0.4481], ["Si", 0.0, 0.3333, 0.4481], ["C", 1.0, 0.5, 0.434], ["C", 0.1667, 0.8333, 0.434], ["C", 0.0, 0.0, 0.434], ["C", 0.1667, 0.3333, 0.434], ["C", 0.3333, 0.6667, 0.434], ["C", 0.3333, 0.1667, 0.434], ["C", 0.5, 0.5, 0.434], ["C", 0.6667, 0.8333, 0.434], ["C", 0.5, 1.0, 0.434], ["C", 0.6667, 0.3333, 0.434], ["C", 0.8333, 0.6667, 0.434], ["C", 0.8333, 0.1667, 0.434], ["Si", 1.0, 0.5, 0.3913], ["Si", 0.1667, 0.8333, 0.3913], ["Si", 0.0, 0.0, 0.3913], ["Si", 0.1667, 0.3333, 0.3913], ["Si", 0.3333, 0.6667, 0.3913], ["Si", 0.3333, 0.1667, 0.3913], ["Si", 0.5, 0.5, 0.3913], ["Si", 0.6667, 0.8333, 0.3913], ["Si", 0.5, 1.0, 0.3913], ["Si", 0.6667, 0.3333, 0.3913], ["Si", 0.8333, 0.6667, 0.3913], ["Si", 0.8333, 0.1667, 0.3913], ["C", 0.1667, 0.6667, 0.377], ["C", 0.3333, 0.0, 0.377], ["C", 0.1667, 0.1667, 0.377], ["C", 0.3333, 0.5, 0.377], ["C", 0.5, 0.8333, 0.377], ["C", 0.5, 0.3333, 0.377], ["C", 0.6667, 0.6667, 0.377], ["C", 0.8333, 0.0, 0.377], ["C", 0.6667, 0.1667, 0.377], ["C", 0.8333, 0.5, 0.377], ["C", 0.0, 0.8333, 0.377], ["C", 0.0, 0.3333, 0.377], ["H", 0.1667, 0.6667, 0.3529], ["H", 0.3333, 0.0, 0.3529], ["H", 0.1667, 0.1667, 0.3529], ["H", 0.3333, 0.5, 0.3529], ["H", 0.5, 0.8333, 0.3529], ["H", 0.5, 0.3333, 0.3529], ["H", 0.6667, 0.6667, 0.3529], ["H", 0.8333, 0.0, 0.3529], ["H", 0.6667, 0.1667, 0.3529], ["H", 0.8333, 0.5, 0.3529], ["H", 0.0, 0.8333, 0.3529], ["H", 0.0, 0.3333, 0.3529], ["Si", 0.0027, 0.5004, 0.9988], ["Si", 0.1694, 0.8325, 0.9993], ["Si", 0.001, 0.999, 0.9993], ["Si", 0.1687, 0.3347, 0.9989], ["Si", 0.3416, 0.6733, 0.0006], ["Si", 0.3338, 0.1658, 0.0003], ["Si", 0.4978, 0.4993, 0.9997], ["Si", 0.6682, 0.8346, 0.0001], ["Si", 0.5019, 0.0028, 0.9997], ["Si", 0.6659, 0.3372, 0.0003], ["Si", 0.8343, 0.6668, 0.0001], ["Si", 0.8342, 0.1703, 0.0006], ["C", 0.1698, 0.6669, 0.0138], ["C", 0.3344, 0.0, 0.0142], ["C", 0.1673, 0.1674, 0.0134], ["C", 0.3337, 0.5012, 0.0136], ["C", 0.5047, 0.8385, 0.015], ["C", 0.4983, 0.3339, 0.0144], ["C", 0.6666, 0.6658, 0.0136], ["C", 0.8353, 0.0018, 0.0137], ["C", 0.667, 0.1699, 0.014], ["C", 0.8357, 0.5014, 0.0138], ["C", 0.001, 0.8325, 0.0138], ["C", 0.003, 0.3346, 0.014], ["Si", 0.1671, 0.6667, 0.0565], ["Si", 0.3335, 0.9997, 0.0567], ["Si", 0.1665, 0.1668, 0.0565], ["Si", 0.3331, 0.4999, 0.0566], ["Si", 0.5008, 0.8345, 0.0571], ["Si", 0.4995, 0.3334, 0.0569], ["Si", 0.6666, 0.6664, 0.0566], ["Si", 0.8337, 0.0003, 0.0566], ["Si", 0.6665, 0.1671, 0.0568], ["Si", 0.8341, 0.5005, 0.0566], ["Si", 0.0001, 0.833, 0.0566], ["Si", 0.0009, 0.3338, 0.0566], ["C", 0.1667, 0.5, 0.0709], ["C", 0.3333, 0.8333, 0.0709], ["C", 0.1667, 1.0, 0.0709], ["C", 0.3333, 0.3333, 0.0709], ["C", 0.5, 0.6667, 0.0709], ["C", 0.5, 0.1667, 0.0709], ["C", 0.6667, 0.5, 0.0709], ["C", 0.8333, 0.8333, 0.0709], ["C", 0.6667, 1.0, 0.0709], ["C", 0.8333, 0.3333, 0.0709], ["C", 0.0, 0.6667, 0.0709], ["C", 0.0, 0.1667, 0.0709], ["Si", 0.1667, 0.5, 0.1137], ["Si", 0.3333, 0.8333, 0.1137], ["Si", 0.1667, 1.0, 0.1137], ["Si", 0.3333, 0.3333, 0.1137], ["Si", 0.5, 0.6667, 0.1137], ["Si", 0.5, 0.1667, 0.1137], ["Si", 0.6667, 0.5, 0.1137], ["Si", 0.8333, 0.8333, 0.1137], ["Si", 0.6667, 1.0, 0.1137], ["Si", 0.8333, 0.3333, 0.1137], ["Si", 0.0, 0.6667, 0.1137], ["Si", 0.0, 0.1667, 0.1137], ["C", 0.1667, 0.6667, 0.1279], ["C", 0.3333, 0.0, 0.1279], ["C", 0.1667, 0.1667, 0.1279], ["C", 0.3333, 0.5, 0.1279], ["C", 0.5, 0.8333, 0.1279], ["C", 0.5, 0.3333, 0.1279], ["C", 0.6667, 0.6667, 0.1279], ["C", 0.8333, 0.0, 0.1279], ["C", 0.6667, 0.1667, 0.1279], ["C", 0.8333, 0.5, 0.1279], ["C", 0.0, 0.8333, 0.1279], ["C", 0.0, 0.3333, 0.1279], ["Si", 0.1667, 0.6667, 0.1705], ["Si", 0.3333, 0.0, 0.1705], ["Si", 0.1667, 0.1667, 0.1705], ["Si", 0.3333, 0.5, 0.1705], ["Si", 0.5, 0.8333, 0.1705], ["Si", 0.5, 0.3333, 0.1705], ["Si", 0.6667, 0.6667, 0.1705], ["Si", 0.8333, 0.0, 0.1705], ["Si", 0.6667, 0.1667, 0.1705], ["Si", 0.8333, 0.5, 0.1705], ["Si", 0.0, 0.8333, 0.1705], ["Si", 0.0, 0.3333, 0.1705], ["C", 1.0, 0.5, 0.1846], ["C", 0.1667, 0.8333, 0.1846], ["C", 0.0, 0.0, 0.1846], ["C", 0.1667, 0.3333, 0.1846], ["C", 0.3333, 0.6667, 0.1846], ["C", 0.3333, 0.1667, 0.1846], ["C", 0.5, 0.5, 0.1846], ["C", 0.6667, 0.8333, 0.1846], ["C", 0.5, 1.0, 0.1846], ["C", 0.6667, 0.3333, 0.1846], ["C", 0.8333, 0.6667, 0.1846], ["C", 0.8333, 0.1667, 0.1846], ["Si", 1.0, 0.5, 0.2274], ["Si", 0.1667, 0.8333, 0.2274], ["Si", 0.0, 0.0, 0.2274], ["Si", 0.1667, 0.3333, 0.2274], ["Si", 0.3333, 0.6667, 0.2274], ["Si", 0.3333, 0.1667, 0.2274], ["Si", 0.5, 0.5, 0.2274], ["Si", 0.6667, 0.8333, 0.2274], ["Si", 0.5, 1.0, 0.2274], ["Si", 0.6667, 0.3333, 0.2274], ["Si", 0.8333, 0.6667, 0.2274], ["Si", 0.8333, 0.1667, 0.2274], ["C", 0.1667, 0.6667, 0.2416], ["C", 0.3333, 0.0, 0.2416], ["C", 0.1667, 0.1667, 0.2416], ["C", 0.3333, 0.5, 0.2416], ["C", 0.5, 0.8333, 0.2416], ["C", 0.5, 0.3333, 0.2416], ["C", 0.6667, 0.6667, 0.2416], ["C", 0.8333, 0.0, 0.2416], ["C", 0.6667, 0.1667, 0.2416], ["C", 0.8333, 0.5, 0.2416], ["C", 0.0, 0.8333, 0.2416], ["C", 0.0, 0.3333, 0.2416], ["H", 0.1667, 0.6667, 0.2657], ["H", 0.3333, 0.0, 0.2657], ["H", 0.1667, 0.1667, 0.2657], ["H", 0.3333, 0.5, 0.2657], ["H", 0.5, 0.8333, 0.2657], ["H", 0.5, 0.3333, 0.2657], ["H", 0.6667, 0.6667, 0.2657], ["H", 0.8333, 0.0, 0.2657], ["H", 0.6667, 0.1667, 0.2657], ["H", 0.8333, 0.5, 0.2657], ["H", 0.0, 0.8333, 0.2657], ["H", 0.0, 0.3333, 0.2657], ["O", 0.29, 0.2571, 0.7163], ["O", 0.3673, 0.6914, 0.964], ["O", 0.963, 0.1335, 0.7076], ["Y", 0.1304, 0.7149, 0.7568], ["O", 0.7898, 0.7043, 0.8172], ["O", 0.8304, 0.679, 0.6564], ["O", 0.1031, 0.7886, 0.7122], ["O", 0.337, 0.1597, 0.963], ["O", 0.6708, 0.342, 0.6557], ["O", 0.0911, 0.8904, 0.8501], ["Y", 0.1069, 0.2823, 0.7484], ["Ti", 0.652, 0.6705, 0.6869], ["O", 0.0682, 0.6859, 0.8047], ["O", 0.09, 0.4778, 0.7737], ["Y", 0.7409, 0.013, 0.8667], ["O", 0.7939, 0.9678, 0.8031], ["Ti", 0.7282, 0.4925, 0.8128], ["Ti", 0.9887, 0.3264, 0.6815], ["O", 0.324, 0.1866, 0.6561], ["O", 0.5863, 0.0359, 0.7815], ["O", 0.1406, 0.4241, 0.7078], ["N", 0.5615, 0.7411, 0.7749], ["Ti", 0.4327, 0.0012, 0.8145], ["O", 0.0087, 0.5, 0.9624], ["Y", 0.6283, 0.1736, 0.6865], ["Y", 0.3693, 0.6782, 0.8671], ["N", 0.6064, 0.2498, 0.7395], ["O", 0.7766, 0.4927, 0.9069], ["N", 0.8969, 0.5504, 0.8471], ["Y", 0.0011, 0.9804, 0.8154], ["N", 0.9709, 0.0602, 0.8603], ["O", 0.9034, 0.8291, 0.9022], ["Ti", 0.4808, 0.0487, 0.7462], ["O", 0.4066, 0.8058, 0.9085], ["O", 0.607, 0.4326, 0.8447], ["Y", 0.3574, 0.3063, 0.8026], ["O", 0.1539, 0.5404, 0.8414], ["N", 0.9033, 0.2999, 0.8942], ["Ti", 0.0654, 0.9882, 0.8838], ["O", 0.8566, 0.1953, 0.7613], ["Ti", 0.6601, 0.4986, 0.9413], ["O", 0.586, 0.4442, 0.7842], ["Y", 0.9145, 0.5928, 0.692], ["O", 0.3937, 0.1387, 0.8282], ["Y", 0.1885, 0.6352, 0.9334], ["Y", 0.702, 0.2183, 0.9283], ["Ti", 0.7698, 0.1763, 0.803], ["O", 0.6994, 0.5481, 0.7062], ["O", 0.1791, 0.8466, 0.6566], ["Y", 0.3198, 0.4218, 0.6811], ["O", 0.1794, 0.9492, 0.9124], ["O", 0.336, 0.4397, 0.7646], ["Ti", 0.009, 0.843, 0.9417], ["O", 0.8297, 0.6673, 0.9615], ["N", 0.8236, 0.1515, 0.6592], ["Y", 0.7257, 0.6389, 0.872], ["O", 0.8983, 0.5472, 0.7447], ["O", 0.3284, 0.6504, 0.657], ["O", 0.4933, 0.9893, 0.656], ["N", 0.489, 0.6019, 0.7129], ["O", 0.3774, 0.0303, 0.71], ["Ti", 0.3183, 0.3929, 0.9256], ["Ti", 0.4107, 0.6279, 0.749], ["Ti", 0.659, 0.7731, 0.8114], ["O", 0.7754, 0.8527, 0.7084], ["Y", 0.5187, 0.4091, 0.736], ["O", 0.9965, 0.4855, 0.6567], ["O", 0.9504, 0.2704, 0.823], ["O", 0.6329, 0.0905, 0.8357], ["O", 0.329, 0.8399, 0.8384], ["O", 0.173, 0.3313, 0.9611], ["Ti", 0.5401, 0.8716, 0.9394], ["O", 0.1286, 0.3158, 0.6531], ["Ti", 0.3441, 0.0276, 0.938], ["O", 0.5193, 0.4598, 0.9061], ["Ti", 0.0116, 0.4674, 0.81], ["N", 0.2622, 0.4975, 0.9038], ["O", 0.5228, 0.5271, 0.6549], ["Ti", 0.9191, 0.4816, 0.8847], ["N", 0.5014, 0.0055, 0.9599], ["Y", 0.7236, 0.9517, 0.7491], ["O", 0.0016, 0.0001, 0.6561], ["O", 0.3248, 0.961, 0.7765], ["Ti", 0.8086, 0.3522, 0.7492], ["Ti", 0.8523, 0.0019, 0.6776], ["O", 0.8351, 0.1812, 0.9639], ["O", 0.6993, 0.0068, 0.9147], ["Y", 0.1906, 0.0335, 0.6913], ["Y", 0.4239, 0.2652, 0.8741], ["O", 0.0972, 0.6558, 0.8887], ["O", 0.6815, 0.8347, 0.6558], ["N", 0.1707, 0.8335, 0.9604], ["N", 0.795, 0.3631, 0.7961], ["O", 0.4788, 0.1437, 0.9082], ["O", 0.5822, 0.9825, 0.7204], ["N", 0.9978, 0.9885, 0.9604], ["O", 0.854, 0.3421, 0.7062], ["N", 0.199, 0.2124, 0.9022], ["Y", 0.1109, 0.3187, 0.8654], ["Y", 0.3317, 0.814, 0.6886], ["O", 0.3145, 0.3611, 0.8444], ["O", 0.1363, 0.1509, 0.7855], ["O", 0.6599, 0.831, 0.9634], ["O", 0.4943, 0.4939, 0.9622], ["Y", 0.9829, 0.1633, 0.9331], ["Ti", 0.1017, 0.7197, 0.8455], ["N", 0.6604, 0.3559, 0.9619], ["O", 0.3171, 0.7255, 0.7362], ["N", 0.605, 0.7628, 0.8528]]}, "structure_after_r2scan": {"lattice_angstrom": [[9.228, 5.328, 0.0], [-9.228, 5.328, 0.0], [0.0, 0.0, 44.298]], "sites_fractional": [["Si", 0.9995, 0.4969, 0.6188], ["Si", 0.1704, 0.8355, 0.6194], ["Si", 0.0021, 0.9982, 0.6172], ["Si", 0.1586, 0.3268, 0.6161], ["Si", 0.3324, 0.661, 0.6197], ["Si", 0.3346, 0.17, 0.6188], ["Si", 0.5074, 0.5037, 0.6178], ["Si", 0.6678, 0.8312, 0.6182], ["Si", 0.4975, 0.9956, 0.6188], ["Si", 0.6676, 0.3348, 0.6193], ["Si", 0.8348, 0.6682, 0.6195], ["Si", 0.8294, 0.162, 0.6189], ["C", 0.1673, 0.6655, 0.6056], ["C", 0.3345, 0.0018, 0.6046], ["C", 0.1661, 0.1646, 0.6036], ["C", 0.3327, 0.4954, 0.6051], ["C", 0.4993, 0.8293, 0.605], ["C", 0.502, 0.3348, 0.6045], ["C", 0.6702, 0.6683, 0.6037], ["C", 0.8341, 0.9984, 0.6043], ["C", 0.6647, 0.1647, 0.6051], ["C", 0.835, 0.5011, 0.6052], ["C", 0.0022, 0.8323, 0.6048], ["C", 0.9948, 0.3304, 0.6036], ["Si", 0.1667, 0.6666, 0.5624], ["Si", 0.3336, 0.0005, 0.5621], ["Si", 0.1666, 0.1659, 0.5613], ["Si", 0.3334, 0.4993, 0.562], ["Si", 0.4997, 0.8323, 0.5621], ["Si", 0.5004, 0.3334, 0.562], ["Si", 0.6675, 0.667, 0.5615], ["Si", 0.8333, 0.9997, 0.5617], ["Si", 0.6662, 0.1663, 0.5622], ["Si", 0.8337, 0.5004, 0.5623], ["Si", 0.0004, 0.8328, 0.562], ["Si", 0.9982, 0.3326, 0.5614], ["C", 0.1667, 0.5, 0.5477], ["C", 0.3333, 0.8333, 0.5477], ["C", 0.1667, 1.0, 0.5477], ["C", 0.3333, 0.3333, 0.5477], ["C", 0.5, 0.6667, 0.5477], ["C", 0.5, 0.1667, 0.5477], ["C", 0.6667, 0.5, 0.5477], ["C", 0.8333, 0.8333, 0.5477], ["C", 0.6667, 1.0, 0.5477], ["C", 0.8333, 0.3333, 0.5477], ["C", 0.0, 0.6667, 0.5477], ["C", 0.0, 0.1667, 0.5477], ["Si", 0.1667, 0.5, 0.5049], ["Si", 0.3333, 0.8333, 0.5049], ["Si", 0.1667, 1.0, 0.5049], ["Si", 0.3333, 0.3333, 0.5049], ["Si", 0.5, 0.6667, 0.5049], ["Si", 0.5, 0.1667, 0.5049], ["Si", 0.6667, 0.5, 0.5049], ["Si", 0.8333, 0.8333, 0.5049], ["Si", 0.6667, 1.0, 0.5049], ["Si", 0.8333, 0.3333, 0.5049], ["Si", 0.0, 0.6667, 0.5049], ["Si", 0.0, 0.1667, 0.5049], ["C", 0.1667, 0.6667, 0.4907], ["C", 0.3333, 0.0, 0.4907], ["C", 0.1667, 0.1667, 0.4907], ["C", 0.3333, 0.5, 0.4907], ["C", 0.5, 0.8333, 0.4907], ["C", 0.5, 0.3333, 0.4907], ["C", 0.6667, 0.6667, 0.4907], ["C", 0.8333, 0.0, 0.4907], ["C", 0.6667, 0.1667, 0.4907], ["C", 0.8333, 0.5, 0.4907], ["C", 0.0, 0.8333, 0.4907], ["C", 0.0, 0.3333, 0.4907], ["Si", 0.1667, 0.6667, 0.4481], ["Si", 0.3333, 0.0, 0.4481], ["Si", 0.1667, 0.1667, 0.4481], ["Si", 0.3333, 0.5, 0.4481], ["Si", 0.5, 0.8333, 0.4481], ["Si", 0.5, 0.3333, 0.4481], ["Si", 0.6667, 0.6667, 0.4481], ["Si", 0.8333, 0.0, 0.4481], ["Si", 0.6667, 0.1667, 0.4481], ["Si", 0.8333, 0.5, 0.4481], ["Si", 0.0, 0.8333, 0.4481], ["Si", 0.0, 0.3333, 0.4481], ["C", 1.0, 0.5, 0.434], ["C", 0.1667, 0.8333, 0.434], ["C", 0.0, 0.0, 0.434], ["C", 0.1667, 0.3333, 0.434], ["C", 0.3333, 0.6667, 0.434], ["C", 0.3333, 0.1667, 0.434], ["C", 0.5, 0.5, 0.434], ["C", 0.6667, 0.8333, 0.434], ["C", 0.5, 1.0, 0.434], ["C", 0.6667, 0.3333, 0.434], ["C", 0.8333, 0.6667, 0.434], ["C", 0.8333, 0.1667, 0.434], ["Si", 1.0, 0.5, 0.3913], ["Si", 0.1667, 0.8333, 0.3913], ["Si", 0.0, 0.0, 0.3913], ["Si", 0.1667, 0.3333, 0.3913], ["Si", 0.3333, 0.6667, 0.3913], ["Si", 0.3333, 0.1667, 0.3913], ["Si", 0.5, 0.5, 0.3913], ["Si", 0.6667, 0.8333, 0.3913], ["Si", 0.5, 1.0, 0.3913], ["Si", 0.6667, 0.3333, 0.3913], ["Si", 0.8333, 0.6667, 0.3913], ["Si", 0.8333, 0.1667, 0.3913], ["C", 0.1667, 0.6667, 0.377], ["C", 0.3333, 0.0, 0.377], ["C", 0.1667, 0.1667, 0.377], ["C", 0.3333, 0.5, 0.377], ["C", 0.5, 0.8333, 0.377], ["C", 0.5, 0.3333, 0.377], ["C", 0.6667, 0.6667, 0.377], ["C", 0.8333, 0.0, 0.377], ["C", 0.6667, 0.1667, 0.377], ["C", 0.8333, 0.5, 0.377], ["C", 0.0, 0.8333, 0.377], ["C", 0.0, 0.3333, 0.377], ["H", 0.1667, 0.6667, 0.3529], ["H", 0.3333, 0.0, 0.3529], ["H", 0.1667, 0.1667, 0.3529], ["H", 0.3333, 0.5, 0.3529], ["H", 0.5, 0.8333, 0.3529], ["H", 0.5, 0.3333, 0.3529], ["H", 0.6667, 0.6667, 0.3529], ["H", 0.8333, 0.0, 0.3529], ["H", 0.6667, 0.1667, 0.3529], ["H", 0.8333, 0.5, 0.3529], ["H", 0.0, 0.8333, 0.3529], ["H", 0.0, 0.3333, 0.3529], ["Si", 0.9982, 0.498, 0.999], ["Si", 0.1667, 0.8316, 0.9994], ["Si", 0.9978, 0.9981, 0.9998], ["Si", 0.1688, 0.3367, 0.9991], ["Si", 0.3382, 0.6706, 0.0006], ["Si", 0.332, 0.163, 0.9999], ["Si", 0.498, 0.4988, 0.0003], ["Si", 0.6651, 0.8336, 0.9999], ["Si", 0.5004, 0.0024, 0.0007], ["Si", 0.6642, 0.3355, 0.001], ["Si", 0.8313, 0.6643, 0.0012], ["Si", 0.8348, 0.1686, 0.9995], ["C", 0.1671, 0.6655, 0.0135], ["C", 0.3321, 0.9983, 0.0145], ["C", 0.1663, 0.1671, 0.013], ["C", 0.334, 0.5014, 0.0139], ["C", 0.5015, 0.8363, 0.015], ["C", 0.496, 0.3318, 0.0145], ["C", 0.6654, 0.6661, 0.0139], ["C", 0.8325, 0.0003, 0.0138], ["C", 0.6679, 0.169, 0.0138], ["C", 0.8334, 0.5, 0.0145], ["C", 0.9992, 0.8317, 0.014], ["C", 0.0013, 0.3336, 0.0138], ["Si", 0.1667, 0.6665, 0.0564], ["Si", 0.3329, 0.9993, 0.0569], ["Si", 0.1665, 0.1668, 0.0563], ["Si", 0.3332, 0.5, 0.0567], ["Si", 0.5002, 0.834, 0.0571], ["Si", 0.4989, 0.3328, 0.0569], ["Si", 0.6663, 0.6665, 0.0568], ["Si", 0.8331, 0.0001, 0.0565], ["Si", 0.667, 0.167, 0.0567], ["Si", 0.8336, 0.5, 0.0569], ["Si", 0.9999, 0.8328, 0.0568], ["Si", 0.0004, 0.3334, 0.0564], ["C", 0.1667, 0.5, 0.0709], ["C", 0.3333, 0.8333, 0.0709], ["C", 0.1667, 1.0, 0.0709], ["C", 0.3333, 0.3333, 0.0709], ["C", 0.5, 0.6667, 0.0709], ["C", 0.5, 0.1667, 0.0709], ["C", 0.6667, 0.5, 0.0709], ["C", 0.8333, 0.8333, 0.0709], ["C", 0.6667, 1.0, 0.0709], ["C", 0.8333, 0.3333, 0.0709], ["C", 0.0, 0.6667, 0.0709], ["C", 0.0, 0.1667, 0.0709], ["Si", 0.1667, 0.5, 0.1137], ["Si", 0.3333, 0.8333, 0.1137], ["Si", 0.1667, 1.0, 0.1137], ["Si", 0.3333, 0.3333, 0.1137], ["Si", 0.5, 0.6667, 0.1137], ["Si", 0.5, 0.1667, 0.1137], ["Si", 0.6667, 0.5, 0.1137], ["Si", 0.8333, 0.8333, 0.1137], ["Si", 0.6667, 1.0, 0.1137], ["Si", 0.8333, 0.3333, 0.1137], ["Si", 0.0, 0.6667, 0.1137], ["Si", 0.0, 0.1667, 0.1137], ["C", 0.1667, 0.6667, 0.1279], ["C", 0.3333, 0.0, 0.1279], ["C", 0.1667, 0.1667, 0.1279], ["C", 0.3333, 0.5, 0.1279], ["C", 0.5, 0.8333, 0.1279], ["C", 0.5, 0.3333, 0.1279], ["C", 0.6667, 0.6667, 0.1279], ["C", 0.8333, 0.0, 0.1279], ["C", 0.6667, 0.1667, 0.1279], ["C", 0.8333, 0.5, 0.1279], ["C", 0.0, 0.8333, 0.1279], ["C", 0.0, 0.3333, 0.1279], ["Si", 0.1667, 0.6667, 0.1705], ["Si", 0.3333, 0.0, 0.1705], ["Si", 0.1667, 0.1667, 0.1705], ["Si", 0.3333, 0.5, 0.1705], ["Si", 0.5, 0.8333, 0.1705], ["Si", 0.5, 0.3333, 0.1705], ["Si", 0.6667, 0.6667, 0.1705], ["Si", 0.8333, 0.0, 0.1705], ["Si", 0.6667, 0.1667, 0.1705], ["Si", 0.8333, 0.5, 0.1705], ["Si", 0.0, 0.8333, 0.1705], ["Si", 0.0, 0.3333, 0.1705], ["C", 1.0, 0.5, 0.1846], ["C", 0.1667, 0.8333, 0.1846], ["C", 0.0, 0.0, 0.1846], ["C", 0.1667, 0.3333, 0.1846], ["C", 0.3333, 0.6667, 0.1846], ["C", 0.3333, 0.1667, 0.1846], ["C", 0.5, 0.5, 0.1846], ["C", 0.6667, 0.8333, 0.1846], ["C", 0.5, 1.0, 0.1846], ["C", 0.6667, 0.3333, 0.1846], ["C", 0.8333, 0.6667, 0.1846], ["C", 0.8333, 0.1667, 0.1846], ["Si", 1.0, 0.5, 0.2274], ["Si", 0.1667, 0.8333, 0.2274], ["Si", 0.0, 0.0, 0.2274], ["Si", 0.1667, 0.3333, 0.2274], ["Si", 0.3333, 0.6667, 0.2274], ["Si", 0.3333, 0.1667, 0.2274], ["Si", 0.5, 0.5, 0.2274], ["Si", 0.6667, 0.8333, 0.2274], ["Si", 0.5, 1.0, 0.2274], ["Si", 0.6667, 0.3333, 0.2274], ["Si", 0.8333, 0.6667, 0.2274], ["Si", 0.8333, 0.1667, 0.2274], ["C", 0.1667, 0.6667, 0.2416], ["C", 0.3333, 0.0, 0.2416], ["C", 0.1667, 0.1667, 0.2416], ["C", 0.3333, 0.5, 0.2416], ["C", 0.5, 0.8333, 0.2416], ["C", 0.5, 0.3333, 0.2416], ["C", 0.6667, 0.6667, 0.2416], ["C", 0.8333, 0.0, 0.2416], ["C", 0.6667, 0.1667, 0.2416], ["C", 0.8333, 0.5, 0.2416], ["C", 0.0, 0.8333, 0.2416], ["C", 0.0, 0.3333, 0.2416], ["H", 0.1667, 0.6667, 0.2657], ["H", 0.3333, 0.0, 0.2657], ["H", 0.1667, 0.1667, 0.2657], ["H", 0.3333, 0.5, 0.2657], ["H", 0.5, 0.8333, 0.2657], ["H", 0.5, 0.3333, 0.2657], ["H", 0.6667, 0.6667, 0.2657], ["H", 0.8333, 0.0, 0.2657], ["H", 0.6667, 0.1667, 0.2657], ["H", 0.8333, 0.5, 0.2657], ["H", 0.0, 0.8333, 0.2657], ["H", 0.0, 0.3333, 0.2657], ["O", 0.2937, 0.2584, 0.7146], ["O", 0.3569, 0.6848, 0.9636], ["O", 0.9698, 0.1346, 0.7062], ["Y", 0.1352, 0.7113, 0.7564], ["O", 0.7524, 0.6682, 0.8186], ["O", 0.8327, 0.675, 0.6565], ["O", 0.1055, 0.7793, 0.7119], ["O", 0.3334, 0.1452, 0.9628], ["O", 0.6707, 0.3387, 0.6558], ["O", 0.0542, 0.8679, 0.844], ["Y", 0.1211, 0.2792, 0.7462], ["Ti", 0.6595, 0.6702, 0.6864], ["O", 0.0468, 0.6499, 0.8029], ["O", 0.1107, 0.4669, 0.7742], ["Y", 0.7525, 0.0357, 0.8689], ["O", 0.8106, 0.9674, 0.8034], ["Ti", 0.7186, 0.4735, 0.8144], ["Ti", 0.9905, 0.3202, 0.6813], ["O", 0.3263, 0.1826, 0.6553], ["O", 0.5928, 0.0312, 0.7802], ["O", 0.1444, 0.4256, 0.7072], ["N", 0.5673, 0.7409, 0.7755], ["Ti", 0.4301, 0.9924, 0.8129], ["O", 0.9967, 0.497, 0.9625], ["Y", 0.6296, 0.1673, 0.6854], ["Y", 0.367, 0.7168, 0.8696], ["N", 0.6088, 0.2416, 0.7384], ["O", 0.7535, 0.4537, 0.9077], ["N", 0.8738, 0.5339, 0.848], ["Y", 0.033, 0.0536, 0.8204], ["N", 0.9725, 0.0537, 0.8729], ["O", 0.8685, 0.7708, 0.9039], ["Ti", 0.4852, 0.0397, 0.7447], ["O", 0.3705, 0.8346, 0.9128], ["O", 0.5718, 0.41, 0.843], ["Y", 0.3711, 0.3039, 0.8022], ["O", 0.1499, 0.5376, 0.8417], ["N", 0.897, 0.2905, 0.8931], ["Ti", 0.0179, 0.9156, 0.8823], ["O", 0.8626, 0.1886, 0.7605], ["Ti", 0.6628, 0.4957, 0.9417], ["O", 0.5945, 0.4239, 0.7824], ["Y", 0.9151, 0.5835, 0.6916], ["O", 0.3937, 0.1276, 0.8256], ["Y", 0.1741, 0.6344, 0.9337], ["Y", 0.7005, 0.2154, 0.9297], ["Ti", 0.7711, 0.1644, 0.8024], ["O", 0.7051, 0.5476, 0.7065], ["O", 0.1808, 0.8457, 0.6563], ["Y", 0.3236, 0.4262, 0.6801], ["O", 0.1543, 0.9611, 0.9117], ["O", 0.3522, 0.4378, 0.7637], ["Ti", 0.9983, 0.836, 0.9434], ["O", 0.826, 0.6611, 0.9627], ["N", 0.8254, 0.1487, 0.6585], ["Y", 0.6869, 0.6168, 0.8715], ["O", 0.9073, 0.5341, 0.744], ["O", 0.3297, 0.6474, 0.6566], ["O", 0.4921, 0.9838, 0.6556], ["N", 0.4968, 0.6051, 0.7126], ["O", 0.38, 0.0247, 0.7092], ["Ti", 0.3356, 0.4303, 0.9268], ["Ti", 0.418, 0.6258, 0.749], ["Ti", 0.6639, 0.7773, 0.8126], ["O", 0.7843, 0.8519, 0.7079], ["Y", 0.5233, 0.4049, 0.7348], ["O", 0.9969, 0.4804, 0.6565], ["O", 0.958, 0.2472, 0.8237], ["O", 0.6317, 0.0807, 0.8343], ["O", 0.3071, 0.8356, 0.8365], ["O", 0.1774, 0.3443, 0.9616], ["Ti", 0.5234, 0.8687, 0.9406], ["O", 0.1317, 0.3145, 0.6528], ["Ti", 0.3388, 0.014, 0.9367], ["O", 0.5214, 0.4697, 0.9055], ["Ti", 0.0211, 0.4505, 0.8083], ["N", 0.2773, 0.5332, 0.9024], ["O", 0.5263, 0.5266, 0.6548], ["Ti", 0.9042, 0.4698, 0.8851], ["N", 0.4987, 0.0069, 0.9612], ["Y", 0.7315, 0.9466, 0.7485], ["O", 0.0035, 0.9981, 0.6554], ["O", 0.328, 0.9478, 0.7748], ["Ti", 0.8096, 0.3399, 0.7486], ["Ti", 0.8548, 0.0002, 0.6767], ["O", 0.8403, 0.1749, 0.9624], ["O", 0.6649, 0.993, 0.9129], ["Y", 0.1949, 0.0316, 0.6897], ["Y", 0.3992, 0.2537, 0.8772], ["O", 0.0796, 0.6508, 0.8878], ["O", 0.6847, 0.8333, 0.6556], ["N", 0.1614, 0.8301, 0.96], ["N", 0.8064, 0.3533, 0.7966], ["O", 0.4683, 0.1383, 0.9083], ["O", 0.5878, 0.9759, 0.7196], ["N", 0.9899, 0.9834, 0.9609], ["O", 0.853, 0.3327, 0.7056], ["N", 0.2291, 0.2635, 0.9066], ["Y", 0.1229, 0.3396, 0.8696], ["Y", 0.3298, 0.807, 0.688], ["O", 0.2533, 0.2803, 0.8418], ["O", 0.1557, 0.1509, 0.7814], ["O", 0.6506, 0.8322, 0.9633], ["O", 0.5013, 0.4974, 0.9627], ["Y", 0.0073, 0.1655, 0.9326], ["Ti", 0.0735, 0.6971, 0.8429], ["N", 0.6575, 0.3527, 0.9626], ["O", 0.3222, 0.7216, 0.7361], ["N", 0.5972, 0.7678, 0.8531]]}, "definitions": "The barrier for holes is the channel's valence edge less the insulator's, and that for electrons is the insulator's conduction edge less the channel's. By our own rule, the glass's valence edge passes over one filled level for every 20 anions, which in oxides usually puts it 0.2 to 0.7 eV under the highest, and with nitrogen can put it further. Its conduction edge passes over up to as many empty levels that are spread over fewer than ten atoms.", "run_times": ["r²SCAN and HSE06 on the channel's crystal (8 atoms): 8 s on 16 vCPUs (Intel Xeon).", "melt, quench and vibrations of the glass with PET-MAD, 6 runs (104 atoms): 1,486 to 3,245 s each on 4 vCPUs (AMD EPYC).", "r²SCAN relaxation of the glass in the DFT code, 6 runs (104 atoms): 222 to 560 s each on 16 vCPUs (AMD EPYC).", "levels of the glass in the DFT code, once with HSE06 and twice with dielectric-dependent PBE0, 6 runs (104 atoms): 264 to 636 s each on 16 vCPUs (AMD EPYC, Intel Xeon).", "melt and quench of the insulator on the channel with PET-MAD, 10 runs (277 atoms): 1,412 to 1,787 s each on 16 vCPUs (AMD EPYC).", "r²SCAN relaxation of the stack in the DFT code, 10 runs (373 atoms): 237 to 452 s each on 16 vCPUs (AMD EPYC, Intel Xeon)."]}